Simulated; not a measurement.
{"formula": "BiZn2O2(PO4)", "space_group": "Pnma", "property": "relaxed structure and formation energy", "method": {"name": "r²SCAN", "program": "dft", "known_error": "On oxides and halides in our tests, it missed measured formation enthalpies by 0.07 eV per atom and volumes by 1% on average. Its competing phases and elements may have used any of our builds. Put on one zero, their energies agreed within 0.13 meV per atom in nine of ten, but about one magnetic run in fifty ended in another state."}, "notes": ["A learned potential took the relaxation's first steps, and DFT finished it. No distortion of lower symmetry was looked for, except any that an order of spins or orbitals brings, so the crystal may be unstable against one.", "The values with spin–orbit coupling rest on a further run, with no atom moved. All the others leave it out. In our tests on four compounds of Pb, formation energies lay 0.12 eV per atom below measured enthalpies on average without the coupling, and 0.03 below with it.", "The hull is built from a list of measured and predicted phases of these elements, in the same method. Most of those were relaxed by a learned potential and then loosely by DFT, which in a few left the potential's cell as it was.", "Without spin–orbit coupling, which lowers free atoms of Tl, Pb, Bi and Po, the cohesive energy is too high.", "A label such as Zn1 counts that element's sites, in the structure's order.", "Our list of phases has no other structure of this formula, so none was compared.", "With spin–orbit coupling a gap in r²SCAN is usually too narrow, so it needn't be nearer the real one than the gap without."], "caution": "Some of these results are doubtful; see the notes after them.", "structure": {"cell": {"a": 11.909, "b": 5.282, "c": 7.805}, "sites": [["Bi", "4c", 0.0994, 0.25, 0.0137], ["Zn", "4c", 0.3983, 0.25, 0.1938], ["Zn", "4c", 0.4083, 0.25, 0.7996], ["P", "4c", 0.1984, 0.25, 0.4744], ["O", "4c", 0.2449, 0.25, 0.2907], ["O", "4c", 0.293, 0.25, 0.6062], ["O", "8d", 0.0057, 0.5027, 0.8277], ["O", "8d", 0.1259, 0.0067, 0.494]], "relaxed_in": "r²SCAN", "before_relaxation": {"source": "a calculated one from the Materials Project", "space_group": "Pnma", "cell": {"a": 12.144, "b": 5.34, "c": 7.922}, "sites": [["Bi", "4c", 0.0981, 0.25, 0.0155], ["Zn", "4c", 0.3964, 0.25, 0.1949], ["Zn", "4c", 0.408, 0.25, 0.7992], ["P", "4c", 0.1988, 0.25, 0.4751], ["O", "4c", 0.2444, 0.25, 0.2923], ["O", "4c", 0.2917, 0.25, 0.6069], ["O", "8d", 0.0069, 0.5017, 0.8273], ["O", "8d", 0.1269, 0.0068, 0.494]]}}, "values": {"formation_energy_eV_per_atom": -1.897, "energy_above_hull_meV_per_atom": 11, "cohesive_energy_eV_per_atom": 4.46, "band_gap_eV": 3.41, "gap_is_direct": false, "least_direct_gap_eV": 3.55, "density_g_per_cm3": 6.31, "volume_Å3_per_atom": 12.27, "magnetic_order": "none", "formation_energy_with_spin_orbit_eV_per_atom": -1.854, "band_gap_with_spin_orbit_eV": 3.08, "least_direct_gap_with_spin_orbit_eV": 3.21, "dimensions_of_bonding": 3, "is_polar": false, "nearest_neighbours_Å": {"P–O": 1.53, "Zn–O": 1.98, "Bi–O": 2.19}, "neighbours": {"Bi": "7 O (4 at 2.19 to 2.27 and 3 at 2.77 to 3.02 Å) [2 more O at 3.55 Å]", "Zn1 and Zn2": "5 O at 1.98 to 2.09 Å [distorted ZnO₅ square pyramid]", "P": "4 O (1 at 1.53, 1 at 1.54 and 2 at 1.56 Å)", "O1": "1 P at 1.54 Å, 1 Zn at 1.98 Å (P–O–Zn 134°) and 1 Bi at 2.77 Å", "O2": "1 P at 1.53 Å, 1 Zn at 2.04 Å (P–O–Zn 175°) and 2 Bi at 3.02 Å", "O3": "2 Zn at 2.03 Å and 2 Bi at 2.19 and 2.27 Å", "O4": "1 P at 1.56 Å and 2 Zn at 2.08 and 2.09 Å"}, "shortest_distances_of_other_pairs_Å": {"Zn–Zn": 3.08, "Bi–Zn": 3.31, "Bi–Bi": 3.55}, "lowest_mixture_of_other_formulas": [{"formula": "BiPO4", "space_group": "P2_1/c", "share_of_atoms": 0.6, "formation_energy_eV_per_atom": -2.089, "structure_is_from": "the Materials Project"}, {"formula": "ZnO", "space_group": "P6_3mc", "share_of_atoms": 0.4, "formation_energy_eV_per_atom": -1.636, "structure_is_from": "the Materials Project"}], "energy_above_that_mixture_meV_per_atom": 11}, "notes_on_the_results": {"notes": ["Through its 7 O, Bi shares edges with 2 Bi and 4 Zn, and corners with 2 Bi, 3 Zn and 3 P. Through its 5 O, Zn1 shares edges with 1 Bi and 1 Zn, and corners with 3 Bi, 2 Zn (Zn–O–Zn 120°) and 3 P. Through its 5 O, Zn2 shares edges with 3 Bi and 1 Zn, and corners with 2 Zn (Zn–O–Zn 120°) and 3 P. Through its 4 O, P shares corners with 3 Bi and 6 Zn.", "The formation energy is relative to rhombohedral Bi, hcp Zn, black P (measured enthalpies usually start from red P or else from white P, which lies higher) and O₂ molecules.", "The relaxed crystal is itself among the listed phases, one from the Materials Project, and the Materials Project or the COD lists a sample in its space group.", "No moments survive from a start with parallel spins.", "The band gap is indirect, from Γ to the zone-boundary point k = (0, 0, 0.5). The least direct gap lies at a point near k = (0, 0, 0.42). Here k is in the reciprocal axes of the conventional cell.", "Its band edges weren't searched for again with spin–orbit coupling, so its gap with that may be too wide.", "Without spin–orbit coupling, a wide gap in r²SCAN of an oxide of Bi is typically within about 10% of the measured edge of absorption."]}, "run_times": {"relaxation_and_ground_state": ["The learned potential PET-MAD, first guess at the structure, which DFT may not use (40 atoms): 18 s on 4 vCPUs (Intel Xeon).", "r²SCAN single point, 2 runs (40 atoms): 11 s (24 k-points, spin-polarised) and 19 s (96 k-points) on 16 vCPUs (AMD EPYC).", "r²SCAN single point (40 atoms, 12 k-points): 16 s on 4 vCPUs (AMD EPYC).", "r²SCAN relaxation (40 atoms, 24 k-points, 5 steps): 11 s on 16 vCPUs (AMD EPYC).", "r²SCAN single point with band energies, 3 runs (40 atoms, 24 k-points): from 7 s (bands at 7 k-points) to 28 s (bands at 57 k-points) on 16 vCPUs, summing to 53 s.", "r²SCAN+SOC single point with band energies (40 atoms, 12 k-points, bands at 11 k-points): 29 s on 16 vCPUs (AMD EPYC).", "Together these used 35 vCPU-minutes."]}}